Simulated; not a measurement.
{"series": "Loss of SiH3 from MH(SiH3) as a radical, in the gas", "what_changes": "the central atom, M", "about": "These values are gathered from the members' own records, and the series may have further members that aren't given here. A pair of members is compared in the methods that have both. The methods disagree on it if two put it in opposite orders, each by more than any stated margin, and it's otherwise too close to tell if one is within that margin. Signs are counted likewise. A percentage is null where the mean size is within the margin. Agreement between methods doesn't show that they're right.", "quantities": [{"quantity": "the reaction's enthalpy at 298 K, in kJ/mol", "methods_and_checks": ["Single points, in Gaussian bases, on PBE0-D3(BJ) structures, with shared vibrational and spin–orbit terms. CCSD(T) is in a triple-zeta basis, with MP2's correction to quadruple zeta. A member may never have been made. The check that follows covers only the members that are marked as within it. On 36 measured main-group bond enthalpies (nearly all to H, halogens or alkyls, and none of them to Ga or In), ωB97M-V is off by a mean of 10 kJ/mol (3.1%), and passes the marks that were set beforehand."], "members": [{"member": "ZnH(SiH3)", "note": "It's within the check.", "ωB97M-V": 292.9, "PBE0-D3(BJ)": 278.5, "r²SCAN-D4": 271.7, "ωB97M(2)": 291.2, "CCSD(T)": 294.5}, {"member": "SeH(SiH3)", "note": "It's within the check.", "ωB97M-V": 316.2, "PBE0-D3(BJ)": 313.3, "r²SCAN-D4": 306.3, "ωB97M(2)": 322.5, "CCSD(T)": 316.8}, {"member": "TeH(SiH3)", "note": "It's within the check. TeH has a degenerate ground state, whose spin–orbit lowering (about 22 kJ/mol to first order) is treated only roughly, and may be missed in part or wholly. Every method shares that error.", "ωB97M-V": 258.0, "PBE0-D3(BJ)": 258.1, "r²SCAN-D4": 247.5, "ωB97M(2)": 264.7, "CCSD(T)": 258.9}], "agreement": {"margin": 4.0, "all methods": {"on_each_member's_sign": {"agree": 3, "disagree": 0}, "on_each_pair's_order": {"agree": 3, "disagree": 0}}, "PBE0-D3(BJ) against ωB97M-V": {"on_each_member's_sign": {"agree": 3, "disagree": 0}, "on_each_pair's_order": {"agree": 3, "disagree": 0}, "mean_difference": -5.73, "mean_absolute_difference_as_percent_of_the_mean_size": 2.0, "mean_absolute_difference_in_changes_between_members_as_percent_of_their_mean_size": 24.9}, "r²SCAN-D4 against ωB97M-V": {"on_each_member's_sign": {"agree": 3, "disagree": 0}, "on_each_pair's_order": {"agree": 3, "disagree": 0}, "mean_difference": -13.9, "mean_absolute_difference_as_percent_of_the_mean_size": 4.8, "mean_absolute_difference_in_changes_between_members_as_percent_of_their_mean_size": 19.4}, "ωB97M(2) against ωB97M-V": {"on_each_member's_sign": {"agree": 3, "disagree": 0}, "on_each_pair's_order": {"agree": 3, "disagree": 0}, "mean_difference": 3.77, "mean_absolute_difference_as_percent_of_the_mean_size": 1.7, "mean_absolute_difference_in_changes_between_members_as_percent_of_their_mean_size": 14.4}, "CCSD(T) against ωB97M-V": {"on_each_member's_sign": {"agree": 3, "disagree": 0}, "on_each_pair's_order": {"agree": 3, "disagree": 0}, "mean_difference": 1.03, "mean_absolute_difference_as_percent_of_the_mean_size": 0.4, "mean_absolute_difference_in_changes_between_members_as_percent_of_their_mean_size": 1.7}}}, {"quantity": "the length of the bond that breaks, in Å", "methods_and_checks": ["Relaxed in PBE0-D3(BJ), in the DFT code. On 33 measured gas-phase bond lengths, PBE0-D3(BJ) is off by a mean of 0.009 Å (0.5%), and passes the marks that were set beforehand."], "members": [{"member": "ZnH(SiH3)", "PBE0-D3(BJ)": 2.358}, {"member": "SeH(SiH3)", "PBE0-D3(BJ)": 2.277}, {"member": "TeH(SiH3)", "PBE0-D3(BJ)": 2.495}]}]}